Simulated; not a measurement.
{"formula": "Y3Ni2Rh2Si4", "space_group": "Immm", "property": "electric field gradients and quadrupole couplings", "method": {"name": "r²SCAN", "program": "our DFT code", "known_error": "In our tests on 74 crystals, 83 quadrupole couplings of various elements lay typically 10% from the measured ones, and within 25% four times in five, though small ones can be far off."}, "notes": ["The gradients are for atoms at rest. Vzz is the tensor's principal value of largest size. A coupling is the size of eQVzz/h, for the isotope's tabulated quadrupole moment Q (Stone, IAEA, INDC(NDS)-0833, 2021). A site's number counts its element's sites in the structure's order.", "The gradient at Ni is less sure than the known error says. In our repeats of gradients over 0.3 × 10²¹ V/m² that passed our other checks, our DFT code's and VASP's sizes differed by over a quarter at 17 of 48 sites of Ni and 12 of 44 of Ir, against 4% of all others."], "caution": "Some of these results are doubtful; see the notes after them.", "structure": {"cell": {"a": 4.022, "b": 4.036, "c": 23.309}, "sites": [["Y", "2a", 0, 0, 0], ["Y", "4j", 0.5, 0, 0.3561], ["Ni", "4j", 0.5, 0, 0.0971], ["Rh", "4i", 0, 0, 0.2492], ["Si", "4i", 0, 0, 0.4486], ["Si", "4j", 0.5, 0, 0.1942]], "relaxed_in": "r²SCAN", "starting_structure": "a guess, made by putting other elements into another crystal's structure, and relaxing or resizing it with learned potentials"}, "values": {"sites": {"Y1": {"Vzz_1e21_V_per_m2": 2.35, "asymmetry": 0.38}, "Y2": {"Vzz_1e21_V_per_m2": 1.55, "asymmetry": 0.54}, "Ni": {"Vzz_1e21_V_per_m2": 4.32, "asymmetry": 0.92, "Vzz_axis": "along a", "isotope": "61Ni", "quadrupole_coupling_size_MHz": 16.9, "highest_NQR_line_MHz": 9.58}, "Rh": {"Vzz_1e21_V_per_m2": 4.77, "asymmetry": 0.06}, "Si1": {"Vzz_1e21_V_per_m2": -2.55, "asymmetry": 0.45}, "Si2": {"Vzz_1e21_V_per_m2": -1.95, "asymmetry": 0.27}}}, "ground_state": {"method": "r²SCAN", "program": "our DFT code", "energy_above_hull_meV_per_atom": 0, "magnetic_order": "none"}, "notes_on_the_results": {"notes": ["By Löwdin's projections, Ni's d orbitals hold 8.89 electrons, and dxy + dx²−y² − (dxz + dyz)/2 − dz² is −0.11, with z along the axis of Vzz. These counts move charge from anions to cations, so they compare only between sites with like neighbours, and to about 0.03 electron. A positive imbalance makes Vzz more positive, but uneven p orbitals, which aren't counted, often outweigh it.", "At Y1, Y2, Rh, Si1 and Si2, a coarser mesh of k-points may change the gradient by up to a quarter, or by 0.04 × 10²¹ V/m² where it is small.", "Where the asymmetry is near 1, Vzz's sign and axis say little."]}, "run_times": {"this_property": ["Our DFT code, r²SCAN single point with electric field gradients, 2 runs (11 atoms): 16 s (528 k-points) and 19 s (1,024 k-points) on 16 vCPUs (AMD EPYC).", "Our DFT code, r²SCAN single point (11 atoms, 528 k-points): 14 s on 16 vCPUs (AMD EPYC).", "Together these used 13 vCPU-minutes."]}}